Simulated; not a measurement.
{"formula": "Cu2ScGaO4", "space_group": "P-3m1", "property": "refractive index and optical absorption", "method": {"name": "r²SCAN by independent particles, moved to HSE06's gap, without excitons, local fields, phonons or spin–orbit coupling", "program": "dft", "known_error": "In our tests on 54 crystals with direct gaps over 1.2 eV, it missed the refractive index measured below the gap by 3% on average, while Abbe numbers were about a quarter too high, and absorption near the edge was often only half the measured."}, "notes": ["The onsets share the error of HSE06's gap. In our tests on 80 compounds of Cu or Ag, HSE06 missed the measured gap by 0.35 eV on average, and was usually too narrow.", "The remaining notes are on the crystal's structure and ground state.", "r²SCAN binds monovalent Cu in oxides too weakly against divalent Cu and the metal, by about 0.1 eV for each Cu atom in our test against measurement. So it makes Cu₂O unstable against CuO and Cu, though the real one is stable.", "r²SCAN puts Cu's and Ag's filled d levels too high, so such a compound's gap is typically 0.8 to 1.5 eV too narrow, and can close."], "caution": "Some of these results are doubtful; see the notes after them.", "structure": {"cell": {"a": 3.092, "c": 11.411}, "sites": [["Cu", "2d", "1/3", "2/3", 0.2538], ["Sc", "1a", 0, 0, 0], ["Ga", "1b", 0, 0, 0.5], ["O", "2d", "1/3", "2/3", 0.0937], ["O", "2d", "1/3", "2/3", 0.4154]], "relaxed_in": "r²SCAN", "starting_structure": "a calculated one from the Open Quantum Materials Database"}, "values": {"refractive_index_at_long_wavelengths": 2.15, "electronic_permittivity": 4.62, "refractive_index_at_589_nm": 2.23, "refractive_index_at_589_nm_by_polarisation": {"across c": 2.3, "along c": 2.08}, "birefringence_at_long_wavelengths": 0.174, "birefringence_at_589_nm": 0.214, "abbe_number": null, "onset_of_direct_absorption_at_1_per_μm_eV": 4.08, "onset_above_band_gap_eV": 1.56, "onset_of_direct_absorption_at_10_per_μm_eV": 4.14, "direct_absorption_at_589_nm_per_μm": 0, "efficiency_of_an_ideal_solar_cell_0.5_μm_thick_by_direct_absorption_percent": 0.1}, "ground_state": {"method": "r²SCAN", "program": "dft", "energy_above_hull_meV_per_atom": 38, "magnetic_order": "none"}, "notes_on_the_results": {"notes": ["Every transition is moved up by 1.59 eV, which makes the least direct gap 3.65 eV, as in HSE06. The band gap in HSE06 is 2.52 eV, and without phonons nothing is absorbed between the two.", "The transition across r²SCAN's least direct gap, at Γ, is weak: its Kane energy 2|p|²/m is 0.16 eV, as a mean over polarisations (0.24 across c and 0.00 along c). That is summed over the 2 transitions within about 0.03 eV of the lowest. The first transition at that point whose mean Kane energy is 1 eV or more lies 2.08 eV higher.", "Direct absorption that is under 1 per μm, but can still matter in a thick piece, begins at the least direct gap of 3.65 eV.", "The polarisations' onsets lie close together: their spread, from where one reaches 1 per μm to where all do, is 0.03 eV.", "Up to 11 eV, the mean ε₂, smoothed, has peaks of 7.4 at 5.6 eV and 3.8 at 9.2 eV.", "The mean index rises by 0.0634 from 656 to 486 nm, for an Abbe number of 19.4, which doesn't count, since with phonons the crystal would absorb some of that light across its indirect gap.", "Sunlight (AM1.5G) offers 5.9 mA/cm² above the band gap of 2.52 eV, of which a film 500 nm thick on a mirror, with no reflection at its front, absorbs 0.1 by direct transitions. With only the radiative loss of a perfect absorber with that gap, a film's efficiency would be 0.1%. With so indirect a gap a real film also absorbs with a phonon's help, as silicon does, and could be far more efficient."]}, "run_times": {"this_property": ["HSE06 single point with band energies (8 atoms, 225 k-points, bands at 6 k-points): 19 s on 16 vCPUs (AMD EPYC).", "r²SCAN single point with independent-particle optics, 2 runs (8 atoms, 225 k-points): 12 s (1 k-point for the optics, 17 empty bands) and 92 s (28 empty bands) on 4 vCPUs (AMD EPYC).", "Together these used 12 vCPU-minutes."]}}